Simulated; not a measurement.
{"formula": "Ba6Sc2Al4O15", "space_group": "P2/c", "property": "refractive index and optical absorption", "method": {"name": "r²SCAN by independent particles, moved to HSE06's gap, without excitons, local fields, phonons or spin–orbit coupling", "program": "dft", "known_error": "In our tests on 54 crystals with direct gaps over 1.2 eV, it missed the refractive index measured below the gap by 3% on average, while Abbe numbers were about a quarter too high, and absorption near the edge was often only half the measured."}, "notes": ["The remaining notes are on the crystal's structure and ground state.", "The gap in r²SCAN is typically 20 to 30% too narrow, by our tests."], "values": {"refractive_index_at_long_wavelengths": 1.86, "electronic_permittivity": 3.45, "refractive_index_at_589_nm": 1.89, "refractive_index_at_589_nm_by_polarisation": {"at 20° from a": 1.87, "along b": 1.89, "at 18° from c": 1.9}, "birefringence_at_long_wavelengths": 0.023, "birefringence_at_589_nm": 0.024, "abbe_number": 44, "onset_of_direct_absorption_at_1_per_μm_eV": 5.64, "onset_above_band_gap_eV": 0.27, "onset_of_direct_absorption_at_10_per_μm_eV": 6.27, "direct_absorption_at_589_nm_per_μm": 0, "efficiency_of_an_ideal_solar_cell_0.5_μm_thick_by_direct_absorption_percent": 0.0}, "structure": {"cell": {"a": 7.756, "b": 5.769, "c": 18.067, "beta": 92.02}, "sites": [["Ba", "2e", 0, 0.2347, 0.25], ["Ba", "2f", 0.5, 0.1926, 0.25], ["Ba", "4g", 0.0276, 0.2475, 0.5884], ["Ba", "4g", 0.4987, 0.2533, 0.5806], ["Sc", "4g", 0.2515, 0.2496, 0.4114], ["Al", "4g", 0.2226, 0.2581, 0.7715], ["Al", "4g", 0.2492, 0.2485, 0.0535], ["O", "2e", 0, 0.7205, 0.25], ["O", "4g", 0.0563, 0.2597, 0.1037], ["O", "4g", 0.2366, 0.0038, 0.4965], ["O", "4g", 0.238, 0.4933, 0.9923], ["O", "4g", 0.2444, 0.023, 0.8347], ["O", "4g", 0.2658, 0.4843, 0.3213], ["O", "4g", 0.3174, 0.1839, 0.6902], ["O", "4g", 0.4674, 0.251, 0.0889]], "relaxed_in": "r²SCAN", "starting_structure": "a guess, made by putting other elements into another crystal's structure, and relaxing or resizing it with learned potentials"}, "ground_state": {"method": "r²SCAN", "program": "dft", "energy_above_hull_meV_per_atom": 0, "magnetic_order": "none"}, "notes_on_the_results": {"notes": ["Every transition is moved up by 1.00 eV, which makes the least direct gap 5.38 eV, as in HSE06. That is also its band gap, to within 0.02 eV.", "The transition across r²SCAN's least direct gap, at Γ, is forbidden or nearly so: its Kane energy 2|p|²/m is under 0.01 eV. The first transition at that point whose mean Kane energy is 1 eV or more lies 1.13 eV higher.", "Some polarisation reaches 1 per μm at 5.54 eV, and at 5.81 eV all of them do, a spread of 0.27 eV. The first polarisation lies nearly perpendicular to the bc plane and the last at 40° from a, 52° apart.", "Up to 12 eV, the mean ε₂, smoothed by 0.1 eV, has a peak of 4.6 at 9.7 eV.", "The onsets share the error of HSE06's gap. In our tests on crystals other than halides to which it gave 4 to 6 eV, HSE06 missed 14 measured band gaps by 0.4 eV on average, nearly always too narrow, and 28 edges of absorption by as much, either way."]}, "run_times": {"this_property": ["HSE06 single point with band energies (54 atoms, 8 k-points, bands at 5 k-points): 34 s on 32 vCPUs (AMD EPYC).", "r²SCAN single point with independent-particle optics (54 atoms, 24 k-points, 12-point k-mesh for the optics, 432 bands, k·p interpolation between the k-points): 83 s on 16 vCPUs (AMD EPYC).", "r²SCAN single point with independent-particle optics (54 atoms, 24 k-points, 1 k-point for the optics, 175 empty bands): 42 s on 16 vCPUs (AMD EPYC).", "Together these used 51 vCPU-minutes."]}}